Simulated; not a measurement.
{"material": "amorphous SiO₂/largely crystalline HfO₂ with an oxide layer of Th", "family": "dipole layers between amorphous silica and largely crystalline hafnia", "design": {"dopant": "Th", "codopant": null, "share": 50}, "added_cations_1e14_per_cm2": {"Th": 7.26}, "method": "Learned potentials made this structure. NEP89 quenched the two films, and PET-MAD relaxed them, and then, with every mass set to 25 u, melted the middle of the stack at 5000 K, held it at 3200 K for 4.5 ps, cooled it to 1400 K in 9 ps and then to 100 K, and relaxed it. r²SCAN at 500 eV (PAW, Γ point, dipole correction) then relaxed it for up to 12 steps, towards 0.12 eV/Å. Atoms tagged 0 stayed where the potentials put them, and those tagged 2 moved as one body. The undoped stacks' and crystalline oxides' values were calculated beforehand in the DFT code, with the same PAW files. A threshold shift is the vacuum step of a blank, which is the same stack with a layer of HfO₂, less this stack's.", "check_against_measurements": "This method missed its check: for six elements, differences between mean shifts were 0.32 V off, where 0.25 was allowed and predicting no change gives 0.44. That supports a large change's direction, and not its size. The other quantities are unchecked. No measured shift was compared for Th.", "limits": "There is no silicon channel, gate metal or fixed charge, and the layer was put at the interface by hand. The potentials have no explicit long-range electrostatics. PET-MAD's energies favour large dipoles more than r²SCAN's do, so it probably exaggerates differences between layers. The slab's free faces can set its gap. The melt's height is fixed by an assumed volume for each oxide, which the added thickness mostly repeats.", "note": "This is one small glass. Its step scatters from glass to glass by 0.6 to 1.2 V, depending on the layer, so only the mean of many is a prediction. A state's shares are as the DFT code divides it among the atoms, and another division would give other shares.", "zero_of_the_shifts": "The blank only adds HfO₂ to HfO₂, which should shift nothing, yet its vacuum step lies 0.26 ± 0.05 V from that of the stack with no layer, for an unknown cause. So the zero of these shifts is unsure by about that much, and those from the blank were mostly more negative than the measured ones.", "threshold_shift_of_all_cells_V": {"mean": -0.469, "standard_error": 0.066, "cells": 127, "mean_from_the_stack_with_no_layer": -0.197}, "r2SCAN": {"vacuum_step_hafnia_less_silica_eV": -1.291, "slab_gap_eV": 4.248, "highest_filled_state_shares": {"O": 0.9, "Si": 0.02, "Hf": 0.01, "Th": 0.07}, "lowest_empty_state_shares": {"O": 0.42, "Si": 0.0, "Hf": 0.55, "Th": 0.03}, "threshold_shift_V": -0.075, "largest_force_left_eV_per_angstrom": 0.066, "dopants": {"Th": {"effective_coordination_number": 6.0, "oxygen_bond_angstrom": 2.343, "share_of_its_oxygens_on_Si": 0.42, "share_of_its_oxygens_on_Hf": 0.56}}, "Si_O_Si_bridges": 41, "oxygens_on_one_Si": 14, "O_O_bonds": 0}, "structure_from_the_learned_potentials": {"cell_angstrom": [10.5, 10.5, 30.0], "elements": "O O O O O Si Si O Si Si Si Si O O O O O O Si O O O Si O Si Si O Si Si O O O O O O Si O O O O Si O O O O Si Si Si O O O Si Si Si O O O O O O O Si O O O Si O O Si Si O O Hf O O O Hf Hf O O O O Hf O O Hf O O Hf O Hf O O O Hf O O O O O Hf Hf O O O O O O O Hf O O O O O O O Hf Hf Hf Hf O O O O O Hf O O Hf Hf O O Hf Hf O O Hf Hf O Hf Hf O O O O O O O Th O Th O O O Th O O Th Th O O O Th O O Th Th", "tags": "000111011101001011000011101100111010001100010100101011000010011110001111122112112121112111222211122221122222211211121122211122222212112112111221111111111111111111111111", "positions_angstrom": [[0.65, 7.372, 8.836], [7.923, 1.244, 9.065], [8.606, 9.774, 6.052], [0.066, 7.898, 17.294], [10.384, 9.372, 20.788], [7.67, 7.049, 10.232], [7.054, 9.508, 6.494], [6.718, 8.153, 10.979], [8.143, 2.82, 9.455], [5.197, 5.376, 12.556], [3.577, 5.791, 7.427], [3.993, 9.331, 13.814], [9.646, 9.429, 8.359], [1.666, 3.479, 5.5], [9.081, 7.9, 10.382], [0.365, 2.667, 7.598], [10.352, 4.467, 12.472], [2.248, 6.345, 11.434], [6.63, 6.561, 7.23], [2.725, 1.775, 7.121], [2.504, 6.864, 6.828], [7.392, 6.573, 8.674], [2.103, 9.737, 17.269], [1.492, 1.414, 11.488], [6.66, 2.894, 11.962], [6.426, 0.661, 8.802], [5.626, 0.309, 10.158], [9.607, 3.108, 12.13], [10.016, 9.482, 6.791], [9.395, 3.806, 5.727], [9.393, 2.843, 10.513], [7.972, 5.759, 11.112], [4.917, 9.888, 12.507], [0.58, 0.2, 6.608], [4.044, 1.753, 11.61], [1.262, 1.297, 7.611], [8.175, 3.65, 8.04], [7.003, 2.709, 5.801], [6.799, 3.139, 10.359], [4.68, 5.573, 10.976], [0.353, 3.848, 6.451], [1.536, 0.612, 9.04], [5.041, 6.431, 7.518], [3.107, 9.968, 10.697], [3.737, 4.37, 6.681], [2.594, 6.642, 13.019], [5.783, 1.675, 6.11], [3.136, 2.977, 6.116], [9.852, 1.928, 13.225], [4.432, 2.27, 5.383], [10.198, 2.104, 16.159], [7.929, 3.869, 6.454], [3.12, 5.315, 10.496], [1.627, 0.11, 10.534], [6.676, 9.743, 8.067], [6.801, 7.912, 6.325], [5.627, 1.62, 7.744], [6.175, 0.134, 5.668], [7.634, 7.835, 16.627], [0.434, 5.36, 7.068], [0.163, 8.031, 6.375], [10.271, 8.529, 9.555], [0.536, 9.435, 10.686], [8.024, 3.532, 12.676], [3.065, 8.192, 13.168], [0.928, 6.899, 7.281], [2.892, 5.455, 8.858], [7.207, 5.324, 6.343], [4.411, 0.252, 11.205], [2.637, 2.538, 11.91], [2.641, 3.807, 10.909], [5.486, 3.752, 12.656], [8.478, 5.772, 16.905], [1.511, 0.146, 22.604], [10.256, 8.252, 24.614], [4.77, 6.666, 18.908], [6.736, 2.663, 18.874], [3.259, 1.563, 23.088], [8.652, 9.353, 18.957], [10.272, 1.395, 20.942], [6.76, 0.193, 24.559], [1.391, 1.434, 18.905], [10.257, 6.812, 23.091], [7.913, 0.04, 14.773], [2.963, 8.333, 17.118], [8.425, 5.293, 20.384], [5.007, 7.926, 22.801], [5.049, 1.449, 18.954], [1.458, 0.142, 20.528], [6.752, 6.526, 20.956], [5.008, 9.399, 24.189], [8.519, 5.398, 22.605], [3.258, 0.194, 24.56], [8.505, 7.924, 22.803], [3.214, 2.294, 18.62], [0.006, 4.894, 17.228], [10.195, 6.636, 20.954], [6.754, 8.252, 24.617], [5.008, 2.678, 22.797], [6.759, 5.442, 24.56], [5.008, 4.149, 24.188], [1.361, 5.333, 20.498], [3.844, 5.668, 13.417], [10.261, 5.443, 24.564], [3.258, 5.444, 24.562], [3.259, 8.254, 24.615], [8.519, 0.146, 22.605], [1.51, 5.396, 22.605], [10.26, 0.192, 24.562], [10.121, 8.01, 19.27], [8.205, 4.163, 18.437], [8.508, 2.675, 22.802], [1.543, 6.743, 19.064], [3.023, 0.578, 17.21], [3.167, 9.304, 20.881], [1.507, 7.924, 22.804], [8.704, 6.576, 18.865], [3.246, 7.938, 19.435], [3.256, 6.814, 23.09], [6.756, 6.813, 23.091], [1.508, 9.399, 24.19], [8.314, 4.46, 15.262], [3.17, 3.104, 16.713], [1.595, 9.397, 18.823], [5.013, 0.15, 22.604], [10.26, 3.002, 24.612], [8.508, 9.398, 24.19], [6.756, 3.003, 24.613], [1.511, 2.675, 22.8], [1.51, 4.148, 24.189], [8.689, 0.18, 20.418], [3.26, 3.002, 24.614], [4.889, 9.191, 18.961], [5.186, 5.418, 20.43], [6.757, 1.565, 23.089], [6.4, 5.655, 16.834], [6.758, 0.893, 20.863], [8.512, 4.148, 24.189], [4.871, 0.07, 20.433], [6.726, 3.982, 20.492], [4.91, 4.322, 16.83], [10.26, 1.562, 23.088], [5.009, 5.399, 22.603], [3.286, 6.363, 20.952], [5.135, 8.796, 14.817], [3.789, 5.932, 16.374], [1.435, 6.444, 14.11], [4.794, 3.992, 18.788], [10.144, 4.183, 20.392], [5.398, 7.767, 16.863], [6.373, 2.826, 16.831], [7.289, 9.595, 12.572], [8.426, 1.569, 18.89], [0.994, 10.009, 16.108], [2.118, 3.895, 19.357], [10.275, 2.952, 18.465], [6.83, 1.37, 12.468], [3.128, 0.087, 14.298], [9.285, 8.938, 15.682], [1.461, 6.336, 16.365], [9.61, 6.654, 15.379], [2.428, 2.828, 13.466], [3.261, 1.384, 20.809], [1.885, 1.653, 15.24], [6.416, 6.153, 13.245], [8.749, 8.301, 13.472], [8.282, 2.283, 14.954], [8.738, 5.89, 13.257]]}, "structure_after_r2SCAN": {"cell_angstrom": [10.5, 10.5, 30.0], "elements": "O O O O O Si Si O Si Si Si Si O O O O O O Si O O O Si O Si Si O Si Si O O O O O O Si O O O O Si O O O O Si Si Si O O O Si Si Si O O O O O O O Si O O O Si O O Si Si O O Hf O O O Hf Hf O O O O Hf O O Hf O O Hf O Hf O O O Hf O O O O O Hf Hf O O O O O O O Hf O O O O O O O Hf Hf Hf Hf O O O O O Hf O O Hf Hf O O Hf Hf O O Hf Hf O Hf Hf O O O O O O O Th O Th O O O Th O O Th Th O O O Th O O Th Th", "tags": "000111011101001011000011101100111010001100010100101011000010011110001111122112112121112111222211122221122222211211121122211122222212112112111221111111111111111111111111", "positions_angstrom": [[0.65, 7.372, 8.836], [7.923, 1.244, 9.065], [8.606, 9.774, 6.052], [-0.284, 7.704, 17.075], [9.857, 9.061, 20.451], [7.639, 7.017, 10.208], [7.054, 9.508, 6.494], [6.597, 8.053, 10.883], [8.127, 2.822, 9.437], [5.121, 5.408, 12.505], [3.577, 5.791, 7.427], [3.768, 9.285, 13.647], [9.646, 9.429, 8.359], [1.666, 3.479, 5.5], [9.013, 7.952, 10.385], [0.365, 2.667, 7.598], [10.343, 4.305, 12.532], [2.12, 6.232, 11.348], [6.63, 6.561, 7.23], [2.725, 1.775, 7.121], [2.504, 6.864, 6.828], [7.392, 6.573, 8.674], [1.69, 9.464, 16.94], [1.484, 1.359, 11.502], [6.577, 2.909, 11.875], [6.426, 0.661, 8.802], [5.658, 0.286, 10.173], [9.568, 2.992, 12.102], [10.016, 9.482, 6.791], [9.395, 3.806, 5.727], [9.39, 2.809, 10.468], [7.998, 5.697, 11.011], [4.886, 9.828, 12.481], [0.58, 0.2, 6.608], [4.041, 1.733, 11.586], [1.262, 1.297, 7.611], [8.175, 3.65, 8.04], [7.003, 2.709, 5.801], [6.734, 3.13, 10.277], [4.621, 5.548, 10.93], [0.353, 3.848, 6.451], [1.536, 0.612, 9.04], [5.041, 6.431, 7.518], [3.123, 9.955, 10.629], [3.737, 4.37, 6.681], [2.442, 6.579, 12.916], [5.783, 1.675, 6.11], [3.136, 2.977, 6.116], [9.757, 1.74, 13.132], [4.432, 2.27, 5.383], [9.668, 1.781, 15.953], [7.929, 3.869, 6.454], [3.071, 5.25, 10.463], [1.633, 0.078, 10.521], [6.676, 9.743, 8.067], [6.801, 7.912, 6.325], [5.627, 1.62, 7.744], [6.175, 0.134, 5.668], [7.162, 7.478, 16.32], [0.434, 5.36, 7.068], [0.163, 8.031, 6.375], [10.253, 8.516, 9.555], [0.535, 9.411, 10.677], [7.989, 3.464, 12.538], [2.912, 8.128, 12.937], [0.928, 6.899, 7.281], [2.892, 5.455, 8.858], [7.207, 5.324, 6.343], [4.407, 0.229, 11.193], [2.625, 2.509, 11.889], [2.625, 3.724, 10.829], [5.456, 3.783, 12.637], [7.973, 5.491, 16.626], [0.978, -0.215, 22.258], [9.722, 7.89, 24.268], [4.251, 6.337, 18.621], [6.192, 2.411, 18.442], [2.725, 1.201, 22.742], [8.329, 9.15, 18.422], [9.729, 1.074, 20.569], [6.226, -0.168, 24.213], [0.903, 1.15, 18.567], [9.723, 6.45, 22.745], [7.556, -0.145, 14.543], [2.507, 8.033, 16.822], [7.889, 4.974, 20.048], [4.474, 7.564, 22.455], [4.563, 1.157, 18.643], [0.959, -0.148, 20.178], [6.205, 6.181, 20.614], [4.474, 9.038, 23.843], [7.985, 5.036, 22.259], [2.724, -0.168, 24.215], [7.971, 7.562, 22.457], [2.73, 1.996, 18.252], [-0.489, 4.607, 17.039], [9.679, 6.309, 20.643], [6.22, 7.89, 24.271], [4.474, 2.316, 22.451], [6.226, 5.081, 24.214], [4.474, 3.787, 23.842], [0.849, 5.004, 20.173], [3.742, 5.661, 13.349], [9.727, 5.081, 24.218], [2.724, 5.082, 24.216], [2.725, 7.892, 24.269], [7.985, -0.216, 22.259], [0.977, 5.034, 22.259], [9.726, -0.17, 24.216], [9.658, 7.679, 18.989], [7.682, 3.898, 18.108], [7.975, 2.313, 22.456], [1.036, 6.461, 18.784], [2.588, 0.309, 16.876], [2.661, 8.985, 20.595], [0.974, 7.563, 22.458], [8.185, 6.329, 18.588], [2.754, 7.641, 19.151], [2.723, 6.452, 22.744], [6.222, 6.452, 22.745], [0.975, 9.037, 23.844], [7.965, 4.275, 14.992], [2.557, 2.85, 16.383], [1.207, 9.146, 18.512], [4.479, -0.211, 22.258], [9.726, 2.64, 24.266], [7.975, 9.036, 23.844], [6.223, 2.642, 24.268], [0.977, 2.313, 22.455], [0.977, 3.786, 23.844], [8.178, -0.133, 20.024], [2.727, 2.641, 24.268], [4.424, 8.858, 18.68], [4.644, 5.063, 20.075], [6.224, 1.203, 22.743], [5.883, 5.292, 16.503], [6.256, 0.47, 20.554], [7.978, 3.786, 23.843], [4.37, -0.246, 20.102], [6.182, 3.642, 20.124], [4.363, 3.991, 16.336], [9.726, 1.2, 22.742], [4.476, 5.037, 22.257], [2.76, 6.036, 20.634], [4.698, 8.748, 14.823], [3.309, 5.644, 16.103], [1.219, 6.39, 13.934], [4.307, 3.678, 18.314], [9.614, 3.879, 20.069], [4.925, 7.416, 16.598], [5.909, 2.51, 16.374], [7.31, 9.551, 12.352], [7.858, 1.298, 18.556], [0.593, 9.744, 15.762], [1.665, 3.591, 19.089], [9.76, 2.631, 18.165], [6.701, 1.406, 12.456], [2.8, 0.023, 13.941], [8.829, 8.801, 15.706], [1.011, 6.039, 16.169], [9.293, 6.45, 15.26], [2.379, 2.836, 13.43], [2.74, 1.06, 20.482], [1.337, 1.408, 14.834], [6.338, 6.212, 13.138], [8.639, 8.228, 13.392], [7.767, 2.106, 14.743], [8.688, 5.824, 13.148]]}, "run_times": ["melt and quench of 2 cells with the learned potential PET-MAD, 64 runs (168 atoms): 2,776 to 5,001 s each on 4 vCPUs (AMD EPYC, Intel Xeon).", "r²SCAN relaxation, 127 runs (168 atoms): 162 to 802 s each on 16 vCPUs (AMD EPYC, Intel Xeon).", "HSE06 single point, 4 runs (168 atoms): 509 to 933 s each on 16 vCPUs (AMD EPYC, Intel Xeon)."]}